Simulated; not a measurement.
{"formula": "CuZn", "space_group": "Pm-3m", "property": "relaxed structure and ground state", "method": {"name": "optB86b-vdW", "program": "VASP 6.6.1", "in_general": "The crystal is relaxed with density functional theory in VASP, a plane-wave PAW code, using optB86b-vdW, a nonlocal van der Waals functional, with spin. DFT starts from a learned potential's guess (PET-MAD or PET-OMat) where that lies near the starting structure, and from the starting structure too where the guess goes far. A few collinear magnetic orders are tried wherever a moment survives, and the relaxation keeps the starting symmetry unless such an order lowers it. All this is at 0 K, for perfectly ordered crystals, without zero-point energy, spin–orbit coupling or a Hubbard U. VASP gives the energies, forces and stresses, and our own optimiser moves the atoms and the cell, with the stress corrected for the finite cutoff."}, "structure": {"cell": {"a": 2.937}, "sites": [["Cu", "1a", 0, 0, 0], ["Zn", "1b", 0.5, 0.5, 0.5]], "relaxed_in": "optB86b-vdW", "starting_structure": "a measured one from the Crystallography Open Database", "before_relaxation": {"space_group": "Pm-3m", "cell": {"a": 2.945}, "sites": [["Cu", "1a", 0, 0, 0], ["Zn", "1b", 0.5, 0.5, 0.5]]}}, "values": {"volume_Å3_per_atom": 12.67, "density_g_per_cm3": 8.45, "formation_energy_eV_per_atom": -0.094, "band_gap_eV": 0.0, "magnetic_order": "none"}, "measured": ["Measured at an unlisted temperature: a = 2.945 Å (Wyckoff, Crystal Structures, volume 1, 1963; COD 9008814). The relaxed volume is 0.8% smaller."], "notes_on_the_results": {"notes": ["Relaxed CuZn: space group Pm-3m, 2 atoms in the primitive cell, 12.67 Å³ per atom, 8.45 g/cm³", "Neighbours: Cu has 8 Zn at 2.54 Å and 6 Cu at 2.94 Å. Zn has 8 Cu at 2.54 Å and 6 Zn at 2.94 Å.", "Formation energy: −0.094 eV per atom, from fcc Cu (space group Fm-3m) and hcp Zn (space group P6_3/mmc).", "Magnetism: no moments. No lower state came from starting with parallel spins.", "Band gap (optB86b-vdW): none, so it is a metal. The density of states at the Fermi level, averaged over about 0.1 eV, is 0.24 per eV per atom."]}, "run_times": {"this_calculation": ["VASP, optB86b-vdW single point, 3 runs (2 atoms, light settings): from 9 s (256 k-points, spin-polarised) to 13 s (1,458 k-points, spin-polarised) on 16 vCPUs (AMD EPYC), summing to 33 s.", "The learned potential PET-OMat, finite-difference Hessian to precondition DFT's relaxation, 2 runs (2 atoms): 8 s each on 4 vCPUs (Intel Xeon).", "VASP, optB86b-vdW relaxation, 2 runs (2 atoms, 3 steps): 31 s (2,048 k-points) and 53 s (4,394 k-points) on 16 vCPUs.", "VASP, optB86b-vdW single point with band energies (2 atoms, 13×13×13 k-mesh, bands at 176 k-points): 23 s on 16 vCPUs (AMD EPYC).", "Together these used 38 vCPU-minutes."]}}